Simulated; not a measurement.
{"material": "La₀.₅Y₀.₅ScO₃/Na₀.₅Ag₀.₅NbO₃ on Na₀.₅Ag₀.₅NbO₃(001)", "family": "junctions of perovskite oxides", "design": {"substrate": "Na0.5Ag0.5NbO3", "face": "001", "first": "La0.5Y0.5ScO3", "second": "Na0.5Ag0.5NbO3"}, "junction": "La₀.₅Y₀.₅ScO₃/Na₀.₅Ag₀.₅NbO₃ on Na₀.₅Ag₀.₅NbO₃(001)", "structure": "perovskite", "substrate": "Na₀.₅Ag₀.₅NbO₃", "face": "(001)", "method": {"program": "dft", "version": "0.2.0 for most permittivities and relaxations of superlattices", "settings": "PAW at 520 eV. Each layer is relaxed in r²SCAN as a strained bulk crystal. Its band edges are those of a dielectric-dependent hybrid, which is PBE0 with its share of exact exchange set once to the inverse of the layer's electronic permittivity in r²SCAN. r²SCAN adds the shifts from a finer k-mesh and from spin–orbit coupling. The potentials at the atoms of an r²SCAN superlattice line up the two layers, whose middles are held while the interfaces relax, and the barriers are the mean of its two interfaces'."}, "check_against_measurements": {"summary": "The barrier for holes was compared with five measured junctions (Schafranek et al., 2011; Treske et al., 2015; Baniecki et al., 2017; Kim et al., 2019; Hoffmann et al., 2026), which are too few for a verdict. Two of the five are photoemission values that their authors think 0.3 and 0.4 eV too small, and two more junctions were left out since laboratories disagree. Its mean error was 0.58 eV in a value, more than the measured values' mean size of 0.34 eV, and 0.43 eV in a change between two junctions, which beats predicting no change (0.73 eV) only through one of the five. Two barriers calculated as 1.1 eV were measured as 0.16 and 0.30 eV, and one calculated as −0.54 eV as 0.15 eV. HSE06, which hadn't been chosen beforehand, did better on the same five, with 0.37 eV in a value and 0.16 eV in a change. The barrier for electrons did worse than predicting no change, with a mean error of 1.2 eV on six junctions, whose values were derived from valence offsets and gaps, or from tunnelling fits that their authors call underestimates (Kim et al., 2017 and 2019; Cho et al., 2021). Alloys and the gaps are unchecked.", "properties": {"barrier for holes": {"bar": "missed, with too few cases, an error in a change of 0.43 eV, against a bar of 0.35 and 0.73 for predicting no change, and an error in a value of 0.58 eV, against a bar of 0.17", "least_change_taken_as_resolved": "0.75 eV"}}, "failed": {"barrier for electrons": "an error in a change of 0.83 eV, against a bar of 0.13 and 0.27 for predicting no change"}}, "warnings": "An alloy is one small ordered cell, the interfaces are undoped, and the atoms don't vibrate. Whether a layer could be grown, or would relax its strain, separate or take another structure, is untested. Each bulk layer keeps a centre of inversion, so a ferroelectric is calculated unpolarised. The superlattice's free planes can polarise. In five junctions with a titanate, barring their moves in the plane changed the r²SCAN line-up by up to 0.05 eV. Relaxed in the DFT code's r²SCAN, eleven alloys' lattice constants lay from 0.1% below to 0.8% above the interpolated ones, so an alloy's strains can be out by that much. Two B cations in equal amounts are in rock-salt order, whose gap may be far from a random alloy's. The layers share an AO plane at one interface and a BO₂ plane at the other, and the barriers are the mean of the two. Those planes leave no charge even where the cations' valences differ, so any electron gas is left out.", "definitions": "The barrier for electrons is the second layer's conduction edge less the first's, and that for holes is the first's valence edge less the second's. Of the four methods, the last is the result, and the only one that the check against measurements speaks of. The substrate only sets the lattice in the plane. Strain is positive under tension, against a lattice that in an alloy is interpolated linearly between calculated ones.", "barriers_from_the_first_layer_into_the_second_eV": {"r²SCAN": {"electrons": -2.767, "holes": -0.204}, "HSE06": {"electrons": -3.146, "holes": -0.117}, "dielectric-dependent hybrid": {"electrons": -3.268, "holes": -0.526}, "that hybrid with spin–orbit coupling": {"electrons": -3.272, "holes": -0.61}}, "calculated_alignment": "straddling (type I)", "layers": [{"material": "La₀.₅Y₀.₅ScO₃", "is_an_ordered_model_of_an_alloy": true, "strains_along_the_cell_vectors_in_the_plane_percent": [-2.3, -2.3], "principal_strains_in_the_plane_percent": [-2.3, -2.3], "strain_along_the_growth_percent": 2.47, "mean_bonds_A": {"Sc–O": 2.086}, "mean_B_O_B_angles_degrees": {"in the plane": 143.7, "across the plane": 145.2}, "electronic_permittivity_r2scan": 4.5, "share_of_exact_exchange": 0.222, "orbitals_of_the_edges_r2scan": {"valence": {"O 2p": 0.953, "La 5p": 0.012, "La 5d": 0.013, "Y 4d": 0.013}, "conduction": {"O 2p": 0.041, "Sc 3d": 0.682, "La 5d": 0.116, "La 4f": 0.143, "Y 4d": 0.017}}, "gap_eV": {"r²SCAN": 4.607, "HSE06": 5.906, "dielectric-dependent hybrid": 6.37, "that hybrid with spin–orbit coupling": 6.368}, "structure_before_relaxing_A": {"symbols": ["O", "O", "O", "O", "O", "O", "O", "O", "O", "O", "O", "O", "Sc", "Sc", "Sc", "Sc", "La", "Y", "La", "Y"], "cell": [[5.523, 0.0, 0.0], [0.0, 5.523, 0.0], [0.0, 0.0, 8.107386]], "positions": [[1.242675, 1.518825, -0.202673], [4.004175, 1.242675, 0.202673], [1.518825, 4.280325, -0.202673], [4.280325, 4.004175, 0.202673], [0.276166, 0.0, 2.026846], [2.485334, 2.7615, 2.026846], [1.242675, 1.518825, 4.256366], [4.004175, 1.242675, 3.85102], [1.518825, 4.280325, 4.256366], [4.280325, 4.004175, 3.85102], [-0.276166, 0.0, 6.080539], [3.037666, 2.7615, 6.080539], [0.0, 0.0, 0.0], [2.7615, 2.7615, 0.0], [0.0, 0.0, 4.053693], [2.7615, 2.7615, 4.053693], [2.7615, 0.0, 2.026846], [0.0, 2.7615, 2.026846], [2.7615, 0.0, 6.080539], [0.0, 2.7615, 6.080539]]}, "structure_after_relaxing_A": {"symbols": ["O", "O", "O", "O", "O", "O", "O", "O", "O", "O", "O", "O", "Sc", "Sc", "Sc", "Sc", "La", "Y", "La", "Y"], "cell": [[5.523, 0.0, 0.0], [0.0, 5.523, 0.0], [0.0, 0.0, 8.19269]], "positions": [[1.080498, 1.685763, 7.647406], [3.871977, 1.114011, 0.449093], [1.651023, 4.408989, 7.743596], [4.442502, 3.837237, 0.545283], [0.518943, 0.285471, 2.048172], [2.080102, 2.89017, 2.048172], [1.080498, 1.685763, 4.641628], [3.871977, 1.114011, 3.647251], [1.651023, 4.408989, 4.545438], [4.442502, 3.837237, 3.551061], [5.004057, -0.285471, 6.144517], [3.442898, 2.63283, 6.144517], [-0.0, -0.0, 0.0], [2.7615, 2.7615, 0.0], [-0.0, -0.0, 4.096345], [2.7615, 2.7615, 4.096345], [2.821116, -0.246321, 2.048172], [-0.108704, 2.486438, 2.048172], [2.701884, 0.246321, 6.144517], [0.108704, 3.036562, 6.144517]]}}, {"material": "Na₀.₅Ag₀.₅NbO₃", "is_an_ordered_model_of_an_alloy": true, "strains_along_the_cell_vectors_in_the_plane_percent": [0.0, 0.0], "principal_strains_in_the_plane_percent": [-0.0, -0.0], "strain_along_the_growth_percent": 0.4, "mean_bonds_A": {"Nb–O": 1.989}, "mean_B_O_B_angles_degrees": {"in the plane": 158.2, "across the plane": 160.6}, "electronic_permittivity_r2scan": 6.39, "share_of_exact_exchange": 0.157, "orbitals_of_the_edges_r2scan": {"valence": {"O 2p": 0.421, "Ag 4d": 0.577}, "conduction": {"Nb 4d": 0.999}}, "gap_eV": {"r²SCAN": 1.636, "HSE06": 2.643, "dielectric-dependent hybrid": 2.576, "that hybrid with spin–orbit coupling": 2.486}, "structure_before_relaxing_A": {"symbols": ["O", "O", "O", "O", "O", "O", "O", "O", "O", "O", "O", "O", "Nb", "Nb", "Nb", "Nb", "Na", "Ag", "Na", "Ag"], "cell": [[5.523, 0.0, 0.0], [0.0, 5.523, 0.0], [0.0, 0.0, 7.811]], "positions": [[1.242675, 1.518825, -0.195268], [4.004175, 1.242675, 0.195268], [1.518825, 4.280325, -0.195268], [4.280325, 4.004175, 0.195268], [0.276161, 0.0, 1.95275], [2.485339, 2.7615, 1.95275], [1.242675, 1.518825, 4.100768], [4.004175, 1.242675, 3.710232], [1.518825, 4.280325, 4.100768], [4.280325, 4.004175, 3.710232], [-0.276161, 0.0, 5.85825], [3.037661, 2.7615, 5.85825], [0.0, 0.0, 0.0], [2.7615, 2.7615, 0.0], [0.0, 0.0, 3.9055], [2.7615, 2.7615, 3.9055], [2.7615, 0.0, 1.95275], [0.0, 2.7615, 1.95275], [2.7615, 0.0, 5.85825], [0.0, 2.7615, 5.85825]]}, "structure_after_relaxing_A": {"symbols": ["O", "O", "O", "O", "O", "O", "O", "O", "O", "O", "O", "O", "Nb", "Nb", "Nb", "Nb", "Na", "Ag", "Na", "Ag"], "cell": [[5.523, 0.0, 0.0], [0.0, 5.523, 0.0], [0.0, 0.0, 7.841912]], "positions": [[1.19923, 1.562246, 7.50599], [3.909585, 1.148121, 0.00231], [1.613415, 4.374879, 7.839602], [4.32377, 3.960754, 0.335922], [0.205526, 0.265527, 1.960478], [2.493394, 2.560063, 1.960478], [1.19923, 1.562246, 4.256878], [3.909585, 1.148121, 3.918646], [1.613415, 4.374879, 3.923266], [4.32377, 3.960754, 3.585034], [5.317474, -0.265527, 5.881434], [3.029606, 2.962937, 5.881434], [-0.0, 0.0, -0.0], [2.7615, 2.7615, -0.0], [-0.0, 0.0, 3.920956], [2.7615, 2.7615, 3.920956], [2.782701, -0.022257, 1.960478], [0.037446, 2.722752, 1.960478], [2.740299, 0.022257, 5.881434], [-0.037446, 2.800248, 5.881434]]}}], "superlattice": {"thicknesses_A": {"La₀.₅Y₀.₅ScO₃": 22.5, "Na₀.₅Ag₀.₅NbO₃": 25.5}, "atoms_held": [1, 3, 6, 8, 11, 14, 17, 20, 23, 26, 29, 31, 34, 36, 39, 42, 45, 48, 51, 53, 56, 59, 63, 66, 70, 73, 76, 79, 82, 85, 89, 92, 95, 98, 102, 105, 108, 111, 115, 118], "structure_before_relaxing_A": {"symbols": ["O", "O", "O", "O", "O", "O", "O", "O", "O", "O", "O", "O", "O", "O", "O", "O", "O", "O", "O", "O", "O", "O", "O", "O", "O", "O", "O", "O", "O", "O", "O", "O", "O", "Sc", "Sc", "Sc", "Sc", "Sc", "Sc", "Sc", "Sc", "Sc", "Sc", "Sc", "La", "La", "La", "Y", "Y", "Y", "La", "La", "Y", "Y", "Y", "O", "O", "O", "O", "O", "O", "O", "O", "O", "O", "O", "O", "O", "O", "O", "O", "O", "O", "O", "O", "O", "O", "O", "O", "O", "O", "O", "O", "O", "O", "O", "O", "O", "O", "O", "O", "O", "O", "O", "Nb", "Nb", "Nb", "Nb", "Nb", "Nb", "Nb", "Nb", "Nb", "Nb", "Nb", "Nb", "Nb", "Na", "Na", "Na", "Ag", "Ag", "Ag", "Na", "Na", "Na", "Na", "Ag", "Ag", "Ag"], "cell": [[5.523, 0.0, 0.0], [0.0, 5.523, 0.0], [0.0, 0.0, 48.016112]], "positions": [[1.080498, 1.685763, 47.470828], [1.080498, 1.685763, 7.647406], [1.080498, 1.685763, 15.840096], [3.871977, 1.114011, 8.641783], [3.871977, 1.114011, 16.834473], [1.651023, 4.408989, 47.567018], [1.651023, 4.408989, 7.743596], [1.651023, 4.408989, 15.936286], [4.442502, 3.837237, 8.737973], [4.442502, 3.837237, 16.930663], [0.518943, 0.285471, 2.048172], [0.518943, 0.285471, 10.240862], [0.518943, 0.285471, 18.433552], [2.080102, 2.89017, 2.048172], [2.080102, 2.89017, 10.240862], [2.080102, 2.89017, 18.433552], [1.080498, 1.685763, 4.641628], [1.080498, 1.685763, 12.834318], [1.080498, 1.685763, 21.027008], [3.871977, 1.114011, 3.647251], [3.871977, 1.114011, 11.839941], [3.871977, 1.114011, 20.032631], [1.651023, 4.408989, 4.545438], [1.651023, 4.408989, 12.738128], [1.651023, 4.408989, 20.930818], [4.442502, 3.837237, 3.551061], [4.442502, 3.837237, 11.743751], [4.442502, 3.837237, 19.936441], [5.004057, 5.237529, 6.144517], [5.004057, 5.237529, 14.337207], [3.442898, 2.63283, 6.144517], [3.442898, 2.63283, 14.337207], [3.442898, 2.63283, 22.529897], [0.0, 0.0, 0.0], [0.0, 0.0, 8.19269], [0.0, 0.0, 16.38538], [2.7615, 2.7615, 8.19269], [2.7615, 2.7615, 16.38538], [0.0, 0.0, 4.096345], [0.0, 0.0, 12.289035], [0.0, 0.0, 20.481725], [2.7615, 2.7615, 4.096345], [2.7615, 2.7615, 12.289035], [2.7615, 2.7615, 20.481725], [2.821116, 5.276679, 2.048172], [2.821116, 5.276679, 10.240862], [2.821116, 5.276679, 18.433552], [5.414296, 2.486438, 2.048172], [5.414296, 2.486438, 10.240862], [5.414296, 2.486438, 18.433552], [2.701884, 0.246321, 6.144517], [2.701884, 0.246321, 14.337207], [0.108704, 3.036562, 6.144517], [0.108704, 3.036562, 14.337207], [0.108704, 3.036562, 22.529897], [1.19923, 1.562246, 24.154453], [1.19923, 1.562246, 31.996365], [1.19923, 1.562246, 39.838277], [3.909585, 1.148121, 24.492686], [3.909585, 1.148121, 32.334598], [3.909585, 1.148121, 40.176509], [3.909585, 1.148121, 0.00231], [1.613415, 4.374879, 24.488065], [1.613415, 4.374879, 32.329978], [1.613415, 4.374879, 40.17189], [4.32377, 3.960754, 24.826298], [4.32377, 3.960754, 32.66821], [4.32377, 3.960754, 40.510122], [4.32377, 3.960754, 0.335922], [0.205526, 0.265527, 26.450854], [0.205526, 0.265527, 34.292766], [0.205526, 0.265527, 42.134677], [2.493394, 2.560063, 26.450854], [2.493394, 2.560063, 34.292766], [2.493394, 2.560063, 42.134677], [1.19923, 1.562246, 28.747254], [1.19923, 1.562246, 36.589166], [1.19923, 1.562246, 44.431078], [3.909585, 1.148121, 28.409022], [3.909585, 1.148121, 36.250934], [3.909585, 1.148121, 44.092845], [1.613415, 4.374879, 28.413642], [1.613415, 4.374879, 36.255554], [1.613415, 4.374879, 44.097466], [4.32377, 3.960754, 28.07541], [4.32377, 3.960754, 35.917322], [4.32377, 3.960754, 43.759233], [5.317474, 5.257473, 22.529898], [5.317474, 5.257473, 30.371809], [5.317474, 5.257473, 38.213722], [5.317474, 5.257473, 46.055634], [3.029606, 2.962937, 30.371809], [3.029606, 2.962937, 38.213722], [3.029606, 2.962937, 46.055634], [0.0, 0.0, 24.490376], [0.0, 0.0, 32.332288], [0.0, 0.0, 40.1742], [2.7615, 2.7615, 24.490376], [2.7615, 2.7615, 32.332288], [2.7615, 2.7615, 40.1742], [2.7615, 2.7615, 0.0], [0.0, 0.0, 28.411331], [0.0, 0.0, 36.253244], [0.0, 0.0, 44.095156], [2.7615, 2.7615, 28.411331], [2.7615, 2.7615, 36.253244], [2.7615, 2.7615, 44.095156], [2.782701, 5.500743, 26.450854], [2.782701, 5.500743, 34.292766], [2.782701, 5.500743, 42.134677], [0.037446, 2.722752, 26.450854], [0.037446, 2.722752, 34.292766], [0.037446, 2.722752, 42.134677], [2.740299, 0.022257, 22.529898], [2.740299, 0.022257, 30.371809], [2.740299, 0.022257, 38.213722], [2.740299, 0.022257, 46.055634], [5.485554, 2.800248, 30.371809], [5.485554, 2.800248, 38.213722], [5.485554, 2.800248, 46.055634]]}, "structure_after_relaxing_A": {"symbols": ["O", "O", "O", "O", "O", "O", "O", "O", "O", "O", "O", "O", "O", "O", "O", "O", "O", "O", "O", "O", "O", "O", "O", "O", "O", "O", "O", "O", "O", "O", "O", "O", "O", "Sc", "Sc", "Sc", "Sc", "Sc", "Sc", "Sc", "Sc", "Sc", "Sc", "Sc", "La", "La", "La", "Y", "Y", "Y", "La", "La", "Y", "Y", "Y", "O", "O", "O", "O", "O", "O", "O", "O", "O", "O", "O", "O", "O", "O", "O", "O", "O", "O", "O", "O", "O", "O", "O", "O", "O", "O", "O", "O", "O", "O", "O", "O", "O", "O", "O", "O", "O", "O", "O", "Nb", "Nb", "Nb", "Nb", "Nb", "Nb", "Nb", "Nb", "Nb", "Nb", "Nb", "Nb", "Nb", "Na", "Na", "Na", "Ag", "Ag", "Ag", "Na", "Na", "Na", "Na", "Ag", "Ag", "Ag"], "cell": [[5.523, 0.0, 0.0], [0.0, 5.523, 0.0], [0.0, 0.0, 48.016112]], "positions": [[1.120733, 1.773714, 47.853388], [1.080498, 1.685763, 7.647406], [1.08308, 1.678172, 15.837996], [3.871977, 1.114011, 8.641783], [3.857739, 1.110537, 16.840782], [1.838195, 4.527319, 47.853457], [1.651023, 4.408989, 7.743596], [1.633689, 4.399561, 15.925904], [4.442502, 3.837237, 8.737973], [4.42317, 3.849361, 16.99874], [0.474591, 0.265333, 2.069436], [0.518943, 0.285471, 10.240862], [0.518943, 0.280709, 18.45382], [2.140858, 2.893078, 2.045629], [2.080102, 2.89017, 10.240862], [2.071651, 2.913616, 18.461922], [1.088984, 1.711311, 4.626123], [1.080498, 1.685763, 12.834318], [0.990909, 1.754352, 20.939783], [3.888503, 1.139823, 3.676562], [3.871977, 1.114011, 11.839941], [3.903727, 1.19218, 19.965431], [1.681946, 4.444505, 4.520525], [1.651023, 4.408989, 12.738128], [1.567908, 4.381643, 21.019769], [4.466326, 3.844113, 3.577777], [4.442502, 3.837237, 11.743751], [4.435243, 3.849008, 20.103799], [5.011895, 5.241788, 6.149105], [5.004057, 5.237529, 14.337207], [3.444593, 2.644014, 6.151811], [3.442898, 2.63283, 14.337207], [3.346115, 2.620881, 22.610161], [0.018071, -0.028666, 0.006206], [0.0, 0.0, 8.19269], [-0.004234, 0.003975, 16.402749], [2.7615, 2.7615, 8.19269], [2.752004, 2.766795, 16.407522], [-0.000105, 0.008328, 4.112346], [0.0, 0.0, 12.289035], [0.011164, 0.048171, 20.492941], [2.788584, 2.786517, 4.114649], [2.7615, 2.7615, 12.289035], [2.699168, 2.758941, 20.500165], [2.804978, 5.33331, 2.076673], [2.821116, 5.276679, 10.240862], [2.824359, 5.296484, 18.47156], [5.437946, 2.487577, 2.060103], [5.414296, 2.486438, 10.240862], [5.390073, 2.497124, 18.520439], [2.705653, 0.256019, 6.153132], [2.701884, 0.246321, 14.337207], [0.109688, 3.0391, 6.147928], [0.108704, 3.036562, 14.337207], [0.082611, 3.130324, 22.340743], [1.046296, 1.633122, 23.996463], [1.19923, 1.562246, 31.996365], [1.189119, 1.576659, 39.823708], [3.782704, 1.061442, 24.776291], [3.909585, 1.148121, 32.334598], [3.913404, 1.165941, 40.209813], [3.932577, 1.310919, 0.497334], [1.522499, 4.267858, 24.112627], [1.613415, 4.374879, 32.329978], [1.651619, 4.400821, 40.128651], [4.358841, 3.879771, 24.784044], [4.32377, 3.960754, 32.66821], [4.325405, 3.952189, 40.526936], [4.348104, 3.912858, 0.619951], [0.359169, 0.154959, 26.410841], [0.205526, 0.265527, 34.292766], [0.261132, 0.202629, 42.127285], [2.412115, 2.763342, 26.433629], [2.493394, 2.560063, 34.292766], [2.415023, 2.608082, 42.128162], [1.19315, 1.59937, 28.716973], [1.19923, 1.562246, 36.589166], [1.166922, 1.52751, 44.465305], [3.93523, 1.191756, 28.282086], [3.909585, 1.148121, 36.250934], [3.849148, 1.091725, 43.943893], [1.663711, 4.428756, 28.51711], [1.613415, 4.374879, 36.255554], [1.589381, 4.317875, 44.218466], [4.343465, 3.988684, 28.057828], [4.32377, 3.960754, 35.917322], [4.303511, 3.904396, 43.745658], [4.992956, 5.333042, 22.613584], [5.287907, 5.304308, 30.355284], [5.317474, 5.257473, 38.213722], [5.122904, 5.285596, 46.011674], [3.047588, 2.928986, 30.360375], [3.029606, 2.962937, 38.213722], [3.122743, 2.713786, 46.070634], [-0.114243, 0.172034, 24.453935], [0.0, 0.0, 32.332288], [0.018413, -0.145281, 40.230141], [2.794278, 2.868084, 24.444672], [2.7615, 2.7615, 32.332288], [2.7226, 2.644997, 40.127411], [2.71796, 2.801326, -0.072531], [0.045643, -0.128806, 28.380184], [0.0, 0.0, 36.253244], [-0.061891, 0.106467, 44.176133], [2.737462, 2.65636, 28.400309], [2.7615, 2.7615, 36.253244], [2.762469, 2.844972, 44.016621], [2.763411, 5.393303, 26.542538], [2.782701, 5.500743, 34.292766], [2.750758, 5.467588, 42.104851], [0.022487, 2.669092, 26.4638], [0.037446, 2.722752, 34.292766], [-0.005638, 2.649674, 42.13507], [2.664513, 0.249023, 22.450743], [2.780547, -0.018022, 30.401025], [2.740299, 0.022257, 38.213722], [2.720113, 0.142171, 45.947272], [5.467179, 2.783932, 30.380258], [5.485554, 2.800248, 38.213722], [5.520628, 2.873743, 46.107694]]}}, "run_times": ["r²SCAN relaxation of a strained layer in the DFT code, 4 runs (20 atoms): 45 to 123 s each on 16 vCPUs (AMD EPYC, Intel Xeon).", "r²SCAN bands and permittivity of a strained layer in the DFT code, 2 runs (20 atoms): 90 to 135 s each on 16 vCPUs (AMD EPYC, Intel Xeon).", "r²SCAN, HSE06, dielectric-dependent hybrid and spin–orbit levels of a strained layer in the DFT code, 2 runs (20 atoms): 91 to 221 s each on 16 vCPUs (AMD EPYC, Intel Xeon).", "r²SCAN relaxation of the superlattice (120 atoms): 377 s on 16 vCPUs (Intel Xeon)."]}